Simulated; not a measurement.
{"formula": "SrRh2GaSi", "space_group": "P4/nmm", "property": "optical response and colour of a metal", "method": {"name": "r²SCAN", "program": "dft", "known_error": "In our tests on 21 metals, its reflectance near 633 nm missed the measured one by 4 percentage points in the median, but by 19 to 28 in copper, TiN and AuAl₂, and in an earlier test by 38 in VN."}, "notes": ["The spectrum is that of independent particles, without local fields or spin–orbit coupling. The free electrons' damping isn't calculated, but taken as 0.1 eV. The transitions between bands are smeared by 0.1 eV, and their lifetimes, which would smooth peaks and dips, are left out.", "A reflectance is a flat surface's at normal incidence, and the colour is that of its mirror reflection in daylight. They and ε are means over polarisations. The film is free-standing and has that mean ε, and the sunlight is AM1.5G. The sphere is far smaller than the wavelength, and a value for a range is a mean over photon energy. The dip is the lowest clear local minimum from 390 to 750 nm, and its place is only rough.", "The lowest plasmon is taken as the first energy at which ε₁ rises through zero with an ε₂ under 2, or under 5 if that zero is sharp. The strongest peak of energy loss can lie far higher. Over 8 eV ε₁ often grazes zero, so the plasmon can be many eV wide, and another zero could have counted. Its energy hasn't been tested against measurement."], "values": {"unscreened_plasma_energy_of_free_electrons_eV": 4.23, "least_unscreened_plasma_energy_over_polarisations_eV": 3.76, "polarisation_of_plasmon_and_onset": "across c", "lowest_plasmon_eV": 14.02, "interband_onset_eV": null, "reflectance_percent": {"450 nm": 49, "550 nm": 55, "633 nm": 60, "650 nm": 63}, "permittivity_at_633_nm": {"ε1": -6.1, "ε2": 14}, "dip_in_reflectance": {"wavelength_nm": 470, "reflectance_percent": 49}, "interband_ε2": {"0.5 eV": 38, "0.75 eV": 59, "1 eV": 43, "1.25 eV": 29, "1.5 eV": 25, "2 eV": 13, "3 eV": 11, "5 eV": 4.0}, "plasmonic_quality_−ε1/ε2_at_633_nm": 0.45, "colour_CIELAB": {"L*": 79, "a*": 2, "b*": 5, "C*": 5}, "sunlight_absorbed_by_an_opaque_piece_percent": 39, "daylight_through_a_10_nm_film_percent": 31, "width_of_hyperbolic_range_eV": 0.0, "absorption_of_a_small_sphere_in_water_um2_per_um3": {"400 to 700 nm": 21, "700 to 1350 nm": 4.7}, "mean_interband_ε2_from_800_to_2500_nm": 40}, "structure": {"origin_choice": 2, "cell": {"a": 4.215, "c": 10.154}, "sites": [["Sr", "2c", 0.25, 0.25, 0.2491], ["Rh", "2a", 0.75, 0.25, 0], ["Rh", "2c", 0.25, 0.25, 0.6417], ["Ga", "2b", 0.75, 0.25, 0.5], ["Si", "2c", 0.25, 0.25, 0.8822]], "relaxed_in": "r²SCAN", "starting_structure": "a calculated one from the Open Quantum Materials Database"}, "ground_state": {"method": "r²SCAN", "program": "dft", "energy_above_hull_meV_per_atom": 13, "magnetic_order": "none"}, "notes_on_the_results": {"notes": ["The free electrons' plasma energy is 4.23 eV (4.4 across c and 3.8 along c). The plasmon is given for light polarised across c, where the crystal conducts best. That polarisation's ε₁ first rises through zero at 1.26 eV, but with an ε₂ of 23 that is too damped to count as a plasmon. The lowest zero that is sharp, or has little loss, is the plasmon at 14.02 eV.", "Up to 8 eV, the mean ε₂ of the transitions between bands has a local peak of 59 at 0.8 eV. For light polarised across c, the ε₂ of the transitions between bands is already over 1 at 0.3 eV, the lowest energy that is looked at, so no onset is given. A clear window, in which it stays under 1 just above the plasmon, is looked for only where the plasmon lies under 5 eV.", "At 633 nm, by axis, ε is −4.5 + 16i across c and −9.3 + 8.7i along c. Depending on the polarisation, it reflects 56% across c and 68% along c, a contrast of 12 points.", "Between 0.5 and 5 eV, a small sphere of it in water absorbs with its most prominent peak at 4.47 eV, where its cross-section for each volume is 80 μm² per μm³ and ε is −1.3 + 4.4i for the polarisation that absorbs most. The sphere's plasmon needs ε₁ near −3.5 and a small ε₂.", "From 0.45 eV to 0.83 eV, ε₁ is negative for one polarisation and positive for another, and that is the widest of several such stretches. But to count as hyperbolic it has to be larger in size than ε₂ in both, and no such range is 0.05 eV wide. Within that stretch it comes nearest at 0.56 eV, where ε is −16 + 45i across c and 25 + 70i along c."]}, "run_times": {"this_property": ["r²SCAN single point with independent-particle optics (10 atoms, 300 k-points, 84 empty bands, k·p interpolation between the k-points): 23 min on 4 vCPUs (AMD EPYC)."]}}